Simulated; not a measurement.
{"formula": "CaLa6Y", "space_group": "P4/mmm", "property": "orbital make-up of the electronic states", "method": {"name": "r²SCAN, with Löwdin's projections of the states", "program": "our DFT code", "known_error": "In our tests on 61 crystals, our DFT code and VASP agreed within 0.05 eV on a centre and 1 point on a share nine times in ten, but another choice of orbitals often changes a share by 10 to 60% of itself, and typically moves a centre by 0.1 eV, or by 0.3 for an early metal's d and 0.7 for a metal's p."}, "notes": ["Our DFT code projects the states on free atoms' orbitals, made orthogonal by Löwdin's method, and our own script averages over energy, so counts and shares are approximate.", "The remaining notes are on the crystal's structure and ground state.", "r²SCAN can give a metal moments that are too large, or that the real one lacks, and can choose the wrong order."], "structure": {"cell": {"a": 5.342, "c": 10.894}, "sites": [["Ca", "1a", 0, 0, 0], ["La", "1c", 0.5, 0.5, 0], ["La", "1d", 0.5, 0.5, 0.5], ["La", "4i", 0, 0.5, 0.2593], ["Y", "1b", 0, 0, 0.5]], "relaxed_in": "r²SCAN", "starting_structure": "a calculated one from the Alexandria database"}, "values": {"filled_shells": null, "shares_at_the_fermi_level_percent": null}, "ground_state": {"method": "r²SCAN", "program": "our DFT code", "energy_above_hull_meV_per_atom": 12, "magnetic_order": "antiferromagnetic"}, "notes_on_the_results": {"notes": ["A run for this analysis departs from the ground state's: the energy differs by over 25 meV per atom and a moment differs by 0.75 μB. So one of the two isn't converged, or they are in different states. For that reason its figures, which follow, don't count as the crystal's values. Filled states per atom, of the shells that this analysis covers, with their centre, and in brackets their mean energies around the 10% and the 90% mark: La 5d, 2.4 electrons at −0.75 eV (−1.61 to −0.15); La 4f, 0.1 electrons at −0.45 eV (−1.18 to −0.08); Y 4d, 1.7 electrons at −0.72 eV (−1.34 to −0.17). Energies are from the Fermi level, and states are counted down to −12 eV, or −17 for La 5d and Y 4d. A shell may have gaps between its marks, and a little weight in a distant band can pull either one far out. The d shells of La and Y are wide enough to take in part of their neighbours' states, so their counts can be too high. The f shell of La is empty in the free atom, so what is counted in it is mixed in from other states, and depends much on the projection.", "A run for this analysis departs from the ground state's: the energy differs by over 25 meV per atom and a moment differs by 0.75 μB. So one of the two isn't converged, or they are in different states. For that reason its figures, which follow, don't count as the crystal's values. States at the Fermi level, per eV and per atom of each element: Ca 3d 0.230, La 5d 0.671, La 4f 0.053 and Y 4d 0.500. So the states there are 4% Ca 3d, 72% La 5d, 6% La 4f, 9% Y 4d and 9% in other orbitals. The d shells of Ca, La and Y are wide enough to take in part of their neighbours' states, so their shares can be too high. The f shell of La is empty in the free atom, so its share depends much on the projection. All the states, of both spins, per eV and atom: 0.696 at the Fermi level. Below it they average 1.649 over 0.3 eV and 1.527 over 1.5 eV, and above it 1.409 and 1.813. Averaged over about 0.1 eV, the curve that gives those means has 1.406 at its own Fermi level, so the figures at the Fermi level depend much on how the states are smeared and sampled. Within 1.5 eV of the Fermi level, and averaged over about 0.1 eV, that density is highest (2.18) at +1.20 eV. It is lowest (0.72) at the lower end of that range."]}, "run_times": {"this_property": ["Our DFT code, r²SCAN single point with density of states, 8 runs (16 atoms, 9×9×9 k-mesh for the density of states, spin-polarised): from 86 s (5×5×5 k-mesh) to 4.2 min (8×8×8 k-mesh) on 16 vCPUs, summing to 18 min.", "Of these, the runs added for the analysis of the shells (methods run: r²SCAN) used 2.3 vCPU-hours.", "Of these, the runs added for the analysis of the Fermi level (methods run: r²SCAN) used 2.6 vCPU-hours.", "A calculation may also rest on runs that weren't added for it."]}}